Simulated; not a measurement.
{"formula": "Ag2CdSnS4", "space_group": "I-42m", "property": "band gap under pressure", "method": {"name": "r²SCAN+rVV10, from cells of slightly less and more volume with the shape and atoms relaxed, at 0 K", "program": "dft", "known_error": "In our tests of r²SCAN on nine mostly stiff crystals without moments, the gap's dE/d ln V was on average 1.0 eV from the measured one and its dE/dP 7 meV per GPa, though a soft crystal's error per GPa can be many times that."}, "notes": ["The slopes leave out spin–orbit coupling, which can change them.", "The remaining notes are on the crystal's structure and ground state.", "r²SCAN+rVV10 puts Cu's and Ag's filled d levels too high, so such a compound's gap is typically 0.6 to 1.1 eV too narrow, and can close."], "caution": "The crystal's structure or ground state is in some doubt; see the notes after the results.", "structure": {"cell": {"a": 5.704, "c": 11.89}, "sites": [["Ag", "4d", 0, 0.5, 0.25], ["Cd", "2a", 0, 0, 0], ["Sn", "2b", 0, 0, 0.5], ["S", "8i", 0.24, 0.24, 0.3784]], "relaxed_in": "r²SCAN+rVV10", "starting_structure": "a calculated one from the Alexandria database"}, "values": {"gap_slope_with_pressure_meV_per_GPa": 19.0, "gap_slope_with_log_volume_eV": -1.16, "least_direct_gap_slope_with_log_volume_eV": -1.16, "hydrostatic_bulk_modulus_GPa": 61.2}, "ground_state": {"method": "r²SCAN+rVV10", "program": "dft", "energy_above_hull_meV_per_atom": 14, "band_gap_eV": 0.61, "band_gap_with_spin_orbit_eV": 0.58, "magnetic_order": "none"}, "notes_on_the_results": {"notes": ["With 2% less and more volume (steps of 0.02 in ln V), and the shape and atoms relaxed, the pressure changes by +1.28 and −1.16 GPa, which is a bulk modulus of 61.2 GPa. Each 1% of volume changes a by 0.35% and c by 0.30%.", "The r²SCAN+rVV10 gap changes by +24 meV when squeezed and by −22 meV when stretched, so dE/d ln V is −1.16 eV and dE/dP is 19.0 meV per GPa.", "The gap stays direct, so the least direct gap has nearly the same slope.", "The remaining notes are on the crystal's structure and ground state.", "Another structure of this formula, one from OQMD in space group Pc, lies 7 meV per atom below the crystal."]}, "run_times": {"this_property": ["r²SCAN+rVV10 relaxation in a fixed cell, 5 runs (8 atoms, 200 k-points): from 12 s to 19 s (both of those: 2 steps) on 16 vCPUs, summing to 77 s.", "r²SCAN+rVV10 single point with band energies, 3 runs (8 atoms, 147 k-points, bands at 37 k-points): 12 to 22 s each on 4 vCPUs (AMD EPYC), summing to 47 s.", "Together these used 24 vCPU-minutes."]}}